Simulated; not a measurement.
{"formula": "Sc4NiRu", "space_group": "P4/mmm", "property": "Mössbauer parameters", "of": {"nucleus": "99Ru"}, "method": {"name": "r²SCAN", "program": "dft", "known_error": "These runs use the DFT code's usual PAW data, as the ground state did."}, "notes": ["The parameters are for atoms at rest. Velocities are for the γ ray of 89.4 keV. The coupling is eQVzz, for the excited level's tabulated quadrupole moment Q of +231 mb (Stone, IAEA, INDC(NDS)-0833, 2021).", "The hyperfine field rests on the calculated magnetic order, leaves out its orbital and dipolar parts, which can be as large, and isn't given as a value. In our tests on two oxides, with parallel spins, it was 0.9 and 2.9 times the measured one.", "The isomer shift is against Ru metal, from the density at the nucleus by a straight line that is fitted to the measured shifts of 11 sites. Four of those are complex ions, which we calculated in salts of our own choice. We haven't compared this nucleus's calculated couplings with measured ones.", "The gradients are those of the magnetic state, whose order, uneven filling of the orbitals or slight distortion can give a site a gradient or an asymmetry that the structure's symmetry forbids."], "caution": "The crystal's structure or ground state is in some doubt; see the notes after the results.", "structure": {"cell": {"a": 3.196, "c": 11.513}, "sites": [["Sc", "2g", 0, 0, 0.3671], ["Sc", "2h", 0.5, 0.5, 0.1305], ["Ni", "1a", 0, 0, 0], ["Ru", "1d", 0.5, 0.5, 0.5]], "relaxed_in": "r²SCAN", "starting_structure": "a calculated one from the Alexandria database"}, "values": {"sites": {"Ru": {"isomer_shift_mm_per_s": 0.05, "quadrupole_coupling_mm_per_s": 0.7, "Vzz_1e21_V_per_m2": 9.06, "asymmetry": 0, "Vzz_axis": "along c", "contact_hyperfine_field_T": null}}}, "ground_state": {"method": "r²SCAN", "program": "dft", "energy_above_hull_meV_per_atom": 37, "magnetic_order": "antiferromagnetic"}, "notes_on_the_results": {"notes": ["At Ru the calculation gives a contact hyperfine field of zero.", "By Löwdin's projections in the DFT code, Ru's d orbitals hold 7.57 electrons, and dxy + dx²−y² − (dxz + dyz)/2 − dz² is −0.08, with z along the axis of Vzz. These counts move charge from anions to cations, so they compare only between sites with like neighbours, and to about 0.03 electron. A positive imbalance makes Vzz more positive, but uneven p orbitals, which aren't counted, often outweigh it.", "The remaining notes are on the crystal's structure and ground state.", "Only some starts reach its moments, and DFT often gives such a metal moments that the real one lacks, so this one's may not be real."]}, "run_times": {"this_property": ["r²SCAN single point with electric field gradients (12 atoms, 784 k-points, spin-polarised): 5.2 min on 4 vCPUs (Intel Xeon).", "r²SCAN single point with electric field gradients on a coarser k-mesh as a check (12 atoms, 484 k-points, spin-polarised): 4.6 min on 4 vCPUs (Intel Xeon).", "r²SCAN single point, 2 runs (12 atoms, 484 k-points, spin-polarised): 40 to 45 s each on 16 vCPUs (AMD EPYC).", "Together these used 62 vCPU-minutes."]}}